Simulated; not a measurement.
{"material": "amorphous SiO₂/largely crystalline HfO₂ with an oxide layer of 75% Nb and 25% Ge", "family": "dipole layers between amorphous silica and largely crystalline hafnia", "design": {"dopant": "Ge", "codopant": "Nb", "share": 75}, "added_cations_1e14_per_cm2": {"Ge": 1.81, "Nb": 5.44}, "method": "Learned potentials made this structure. NEP89 quenched the two films, and PET-MAD relaxed them, and then, with every mass set to 25 u, melted the middle of the stack at 5000 K, held it at 3200 K for 4.5 ps, cooled it to 1400 K in 9 ps and then to 100 K, and relaxed it. r²SCAN at 500 eV (PAW, Γ point, dipole correction) then relaxed it for up to 12 steps, towards 0.12 eV/Å. Atoms tagged 0 stayed where the potentials put them, and those tagged 2 moved as one body. The undoped stacks' and crystalline oxides' values were calculated beforehand in the DFT code, with the same PAW files. A threshold shift is the vacuum step of a blank, which is the same stack with a layer of HfO₂, less this stack's.", "check_against_measurements": "This method missed its check: for six elements, differences between mean shifts were 0.32 V off, where 0.25 was allowed and predicting no change gives 0.44. That supports a large change's direction, and not its size. The other quantities are unchecked. No measured shift was compared for Ge. No measured shift was compared for Nb.", "limits": "There is no silicon channel, gate metal or fixed charge, and the layer was put at the interface by hand. The potentials have no explicit long-range electrostatics. PET-MAD's energies favour large dipoles more than r²SCAN's do, so it probably exaggerates differences between layers. The slab's free faces can set its gap. The melt's height is fixed by an assumed volume for each oxide, which the added thickness mostly repeats.", "note": "This is one small glass. Its step scatters from glass to glass by 0.6 to 1.2 V, depending on the layer, so only the mean of many is a prediction. A state's shares are as the DFT code divides it among the atoms, and another division would give other shares.", "zero_of_the_shifts": "The blank only adds HfO₂ to HfO₂, which should shift nothing, yet its vacuum step lies 0.26 ± 0.05 V from that of the stack with no layer, for an unknown cause. So the zero of these shifts is unsure by about that much, and those from the blank were mostly more negative than the measured ones. This layer's mean shift is negative from the blank and positive from the stack with no layer, so the calculation doesn't show which way it moves a threshold.", "threshold_shift_of_all_cells_V": {"mean": -0.16, "standard_error": 0.061, "cells": 126, "mean_from_the_stack_with_no_layer": 0.1}, "r2SCAN": {"vacuum_step_hafnia_less_silica_eV": -1.38, "slab_gap_eV": 3.499, "highest_filled_state_shares": {"Si": 0.0, "O": 0.96, "Hf": 0.03, "Nb": 0.01, "Ge": 0.0}, "lowest_empty_state_shares": {"Si": 0.0, "O": 0.29, "Hf": 0.02, "Nb": 0.68, "Ge": 0.0}, "threshold_shift_V": -0.16, "largest_force_left_eV_per_angstrom": 0.113, "dopants": {"Ge": {"effective_coordination_number": 3.99, "oxygen_bond_angstrom": 1.751, "share_of_its_oxygens_on_Si": 0.71, "share_of_its_oxygens_on_Hf": 0.14}, "Nb": {"effective_coordination_number": 5.13, "oxygen_bond_angstrom": 1.954, "share_of_its_oxygens_on_Si": 0.19, "share_of_its_oxygens_on_Hf": 0.62}}, "Si_O_Si_bridges": 43, "oxygens_on_one_Si": 10, "O_O_bonds": 0}, "structure_from_the_learned_potentials": {"cell_angstrom": [10.5, 10.5, 30.0], "elements": "Si O Si O O O O Si Si Si O Si Si O O O O O Si O O O Si Si O O Si O O Si Si O Si O O O O O Si O O Si O O O O O Si Si O O O O Si Si O O O O O O Si Si O O O O Si O Si O O O Hf Hf O Hf Hf O Hf Hf O O O O O O O O O Hf Hf Hf O O O O O O O Hf Hf Hf Hf O O O O Hf O O O Hf O O Hf O O O O O Hf O O O O O Hf O O O O Hf O Hf Hf Hf Hf O O O O O Hf O O Nb O O O O Nb O O O O O O O Nb O O Nb Nb Ge O O Ge O O Nb", "tags": "111110010000110110011101010101100001001110000101001011000001110010111011222111211211211111222111121211121212111112122212112122121112111112111221111111111111111111111111111", "positions_angstrom": [[6.382, 6.71, 9.786], [9.21, 6.433, 13.547], [1.922, 4.45, 10.747], [5.217, 5.085, 15.963], [7.465, 0.146, 10.183], [4.228, 0.771, 6.096], [3.615, 0.023, 8.451], [10.128, 6.194, 10.191], [8.544, 1.323, 6.212], [1.654, 8.799, 6.717], [7.317, 7.693, 6.194], [6.32, 3.353, 6.249], [8.794, 3.616, 10.791], [7.486, 3.105, 10.004], [10.498, 6.438, 8.638], [6.278, 5.819, 11.189], [8.944, 5.102, 10.169], [3.289, 8.769, 6.548], [4.272, 9.977, 7.066], [6.967, 8.124, 10.179], [2.198, 3.382, 11.928], [3.856, 1.362, 12.276], [1.027, 1.058, 5.928], [6.023, 2.95, 9.332], [3.034, 5.487, 8.113], [5.357, 1.813, 10.271], [7.544, 6.204, 6.836], [9.74, 7.567, 10.955], [8.376, 9.32, 8.077], [5.326, 1.019, 11.707], [5.618, 5.229, 12.588], [3.107, 3.1, 7.223], [0.102, 6.146, 7.058], [7.594, 2.522, 5.664], [7.888, 10.376, 5.797], [6.419, 1.338, 12.911], [9.104, 5.886, 6.529], [1.35, 9.315, 8.258], [3.529, 2.88, 12.726], [9.917, 0.11, 9.833], [0.751, 5.482, 11.117], [2.081, 4.222, 7.758], [1.308, 1.248, 7.533], [0.946, 4.78, 6.75], [2.177, 1.953, 5.15], [6.695, 2.564, 15.546], [8.712, 1.345, 7.857], [6.966, 9.394, 11.125], [7.343, 9.203, 6.797], [6.665, 4.953, 6.256], [8.725, 3.709, 12.393], [1.139, 9.95, 5.67], [5.488, 9.906, 11.533], [4.068, 5.515, 9.323], [8.544, 0.18, 8.981], [5.803, 9.532, 7.188], [6.145, 2.661, 7.727], [0.892, 7.412, 6.408], [7.179, 6.339, 8.415], [3.232, 2.756, 14.318], [1.6, 3.798, 9.273], [0.003, 0.112, 13.569], [2.012, 0.276, 8.645], [4.918, 3.121, 5.412], [3.246, 5.374, 10.694], [10.025, 1.533, 5.568], [1.773, 0.991, 10.052], [0.287, 1.173, 10.682], [5.135, 4.3, 9.304], [3.613, 2.255, 5.922], [4.852, 6.908, 9.296], [7.85, 8.968, 12.431], [1.922, 9.754, 23.001], [8.928, 8.082, 24.132], [0.189, 5.646, 22.523], [0.261, 6.429, 20.654], [8.927, 2.756, 21.941], [8.91, 2.976, 16.912], [8.938, 4.656, 23.029], [3.818, 5.54, 18.678], [5.389, 7.977, 20.432], [7.179, 6.838, 24.26], [3.788, 3.574, 17.812], [7.109, 1.195, 21.73], [5.426, 1.69, 23.706], [1.951, 4.682, 19.073], [3.682, 6.455, 20.564], [7.135, 6.555, 20.501], [8.841, 10.032, 18.792], [3.178, 9.035, 17.024], [3.669, 0.355, 23.539], [7.17, 0.354, 23.55], [5.426, 8.091, 24.125], [3.813, 9.192, 20.496], [3.703, 3.753, 21.483], [7.227, 2.23, 18.074], [1.499, 2.969, 16.19], [3.681, 9.277, 24.842], [7.028, 9.233, 20.408], [8.929, 1.686, 23.722], [8.713, 9.545, 16.851], [5.807, 3.551, 17.254], [3.599, 0.596, 19.588], [3.689, 5.649, 22.522], [6.828, 10.091, 15.572], [1.928, 1.69, 23.704], [7.481, 8.014, 17.115], [1.917, 7.184, 22.325], [7.127, 6.354, 18.232], [3.568, 1.152, 21.688], [0.203, 1.6, 18.038], [5.186, 7.978, 15.562], [1.949, 2.767, 21.928], [5.439, 4.663, 23.019], [5.328, 1.801, 20.0], [0.168, 0.352, 23.549], [5.419, 7.183, 22.319], [3.678, 6.836, 24.262], [2.808, 1.273, 17.528], [0.174, 9.272, 24.85], [0.081, 8.944, 16.513], [7.119, 0.864, 19.62], [7.168, 9.275, 24.85], [4.25, 0.493, 15.51], [1.938, 4.66, 23.02], [0.179, 6.832, 24.268], [7.188, 3.746, 21.489], [7.194, 5.647, 22.521], [0.173, 3.725, 21.491], [10.373, 8.983, 13.471], [1.817, 10.069, 19.481], [5.428, 9.755, 22.99], [0.034, 0.539, 19.722], [10.46, 9.078, 20.703], [0.259, 5.818, 18.691], [8.751, 8.076, 20.467], [5.437, 2.739, 21.899], [1.925, 8.086, 24.13], [8.882, 1.792, 20.119], [7.657, 4.675, 17.245], [0.287, 1.181, 21.71], [8.932, 7.179, 22.324], [8.922, 9.75, 23.004], [1.851, 8.231, 20.46], [5.261, 7.289, 18.57], [0.534, 0.76, 12.206], [7.343, 1.104, 14.616], [1.165, 0.488, 14.697], [0.454, 6.268, 16.726], [2.408, 7.388, 14.894], [9.023, 6.926, 18.836], [4.209, 6.471, 15.219], [8.792, 1.034, 16.226], [5.33, 10.36, 18.318], [1.679, 7.402, 18.667], [3.182, 6.29, 16.932], [9.039, 0.756, 13.771], [4.524, 6.18, 13.333], [4.832, 3.805, 12.394], [1.683, 2.954, 18.119], [2.044, 2.092, 19.877], [10.273, 3.957, 18.094], [2.505, 1.5, 15.57], [4.85, 9.604, 16.612], [9.272, 7.915, 12.614], [6.806, 5.077, 13.675], [9.144, 3.89, 15.1], [8.526, 4.797, 13.759], [10.043, 2.605, 10.518], [5.713, 4.833, 18.829], [1.571, 7.711, 16.536]]}, "structure_after_r2SCAN": {"cell_angstrom": [10.5, 10.5, 30.0], "elements": "Si O Si O O O O Si Si Si O Si Si O O O O O Si O O O Si Si O O Si O O Si Si O Si O O O O O Si O O Si O O O O O Si Si O O O O Si Si O O O O O O Si Si O O O O Si O Si O O O Hf Hf O Hf Hf O Hf Hf O O O O O O O O O Hf Hf Hf O O O O O O O Hf Hf Hf Hf O O O O Hf O O O Hf O O Hf O O O O O Hf O O O O O Hf O O O O Hf O Hf Hf Hf Hf O O O O O Hf O O Nb O O O O Nb O O O O O O O Nb O O Nb Nb Ge O O Ge O O Nb", "tags": "111110010000110110011101010101100001001110000101001011000001110010111011222111211211211111222111121211121212111112122212112122121112111112111221111111111111111111111111111", "positions_angstrom": [[6.325, 6.838, 9.706], [9.134, 6.632, 13.411], [1.887, 4.574, 10.711], [4.862, 5.965, 15.842], [7.382, 0.256, 10.098], [4.228, 0.771, 6.096], [3.615, 0.023, 8.451], [10.078, 6.286, 10.184], [8.544, 1.323, 6.212], [1.654, 8.799, 6.717], [7.317, 7.693, 6.194], [6.32, 3.353, 6.249], [8.696, 3.708, 10.807], [7.405, 3.176, 10.017], [10.498, 6.438, 8.638], [6.176, 5.99, 11.114], [8.886, 5.204, 10.223], [3.289, 8.769, 6.548], [4.272, 9.977, 7.066], [6.838, 8.281, 10.08], [2.142, 3.523, 11.902], [3.815, 1.572, 12.343], [1.027, 1.058, 5.928], [5.972, 3.027, 9.301], [3.034, 5.487, 8.113], [5.178, 1.93, 10.174], [7.544, 6.204, 6.836], [9.687, 7.703, 10.864], [8.376, 9.32, 8.077], [5.211, 1.196, 11.626], [5.445, 5.522, 12.512], [3.107, 3.1, 7.223], [0.102, 6.146, 7.058], [7.594, 2.522, 5.664], [7.888, 10.376, 5.797], [6.399, 1.658, 12.643], [9.104, 5.886, 6.529], [1.35, 9.315, 8.258], [3.476, 3.107, 12.73], [9.871, 0.147, 9.888], [0.725, 5.606, 11.097], [2.081, 4.222, 7.758], [1.308, 1.248, 7.533], [0.946, 4.78, 6.75], [2.177, 1.953, 5.15], [6.222, 3.136, 15.228], [8.712, 1.345, 7.857], [6.835, 9.54, 11.048], [7.343, 9.203, 6.797], [6.665, 4.953, 6.256], [8.512, 3.849, 12.411], [1.139, 9.95, 5.67], [5.377, 10.081, 11.492], [4.068, 5.597, 9.291], [8.544, 0.18, 8.981], [5.803, 9.532, 7.188], [6.145, 2.661, 7.727], [0.892, 7.412, 6.408], [7.179, 6.339, 8.415], [3.13, 3.134, 14.307], [1.572, 3.846, 9.274], [-0.177, 0.344, 13.56], [2.012, 0.276, 8.645], [4.918, 3.121, 5.412], [3.225, 5.482, 10.648], [10.025, 1.533, 5.568], [1.715, 1.023, 10.038], [0.229, 1.28, 10.663], [5.145, 4.404, 9.249], [3.613, 2.255, 5.922], [4.808, 7.008, 9.172], [7.724, 9.096, 12.336], [1.19, 10.646, 22.6], [8.196, 8.975, 23.73], [-0.543, 6.538, 22.122], [-0.535, 7.295, 20.197], [8.2, 3.632, 21.522], [8.33, 3.533, 16.891], [8.205, 5.549, 22.628], [3.16, 6.296, 18.309], [4.7, 8.895, 19.994], [6.446, 7.73, 23.858], [3.148, 4.316, 17.429], [6.425, 2.116, 21.352], [4.694, 2.583, 23.305], [1.316, 5.49, 18.695], [2.975, 7.297, 20.167], [6.447, 7.384, 20.021], [8.214, 10.709, 18.538], [2.733, 9.609, 16.674], [2.937, 1.247, 23.137], [6.438, 1.247, 23.149], [4.693, 8.983, 23.724], [3.051, 9.969, 20.315], [2.973, 4.637, 21.081], [6.449, 2.814, 17.744], [1.101, 3.416, 15.835], [2.948, 10.169, 24.44], [6.417, 10.019, 20.225], [8.196, 2.579, 23.32], [8.119, 10.168, 16.596], [5.204, 4.228, 16.916], [2.926, 1.342, 19.351], [2.956, 6.542, 22.12], [6.445, 10.666, 15.225], [1.195, 2.583, 23.302], [6.464, 8.983, 17.034], [1.185, 8.076, 21.924], [6.38, 7.019, 17.901], [2.841, 2.059, 21.323], [-0.42, 2.368, 17.691], [4.657, 8.658, 15.075], [1.21, 3.668, 21.54], [4.707, 5.555, 22.617], [4.623, 2.6, 19.649], [-0.565, 1.245, 23.148], [4.687, 8.075, 21.918], [2.946, 7.728, 23.861], [2.298, 1.929, 17.419], [-0.558, 10.165, 24.449], [-0.531, 9.551, 16.228], [6.394, 1.581, 19.353], [6.436, 10.168, 24.449], [4.061, 1.115, 15.717], [1.206, 5.553, 22.619], [-0.553, 7.724, 23.867], [6.462, 4.642, 21.09], [6.461, 6.539, 22.12], [-0.561, 4.626, 21.088], [10.234, 9.214, 13.365], [1.132, 10.845, 19.122], [4.695, 10.648, 22.588], [-0.62, 1.346, 19.401], [9.796, 9.902, 20.401], [-0.391, 6.627, 18.222], [8.134, 8.873, 19.987], [4.709, 3.638, 21.504], [1.192, 8.978, 23.729], [8.183, 2.645, 19.66], [7.102, 5.277, 17.12], [-0.463, 2.091, 21.326], [8.199, 8.072, 21.922], [8.19, 10.642, 22.603], [1.16, 9.016, 20.047], [4.492, 8.035, 18.165], [0.407, 0.992, 12.217], [7.105, 1.701, 14.436], [1.028, 0.706, 14.658], [-0.051, 6.962, 16.263], [1.982, 8.059, 14.475], [8.335, 7.747, 18.242], [3.72, 7.136, 14.829], [8.235, 1.616, 16.175], [4.686, 10.803, 18.4], [1.06, 8.153, 18.237], [2.592, 6.932, 16.494], [8.872, 0.95, 13.862], [4.284, 6.505, 13.1], [4.76, 4.045, 12.39], [1.119, 3.733, 17.745], [1.309, 2.902, 19.535], [9.769, 4.715, 17.742], [2.231, 1.918, 15.5], [4.539, 9.994, 16.552], [9.184, 8.12, 12.494], [6.621, 5.524, 13.615], [8.767, 4.212, 15.055], [8.305, 5.093, 13.648], [9.949, 2.707, 10.51], [5.035, 5.536, 18.538], [1.074, 8.415, 16.098]]}, "run_times": ["melt and quench of 2 cells with the learned potential PET-MAD, 64 runs (171 atoms): 3,231 to 6,951 s each on 4 vCPUs (AMD EPYC).", "r²SCAN relaxation, 127 runs (171 atoms): 97 to 907 s each on 16 vCPUs (AMD EPYC, Intel Xeon).", "HSE06 single point, 4 runs (171 atoms): 388 to 1,281 s each on 16 vCPUs (AMD EPYC, Intel Xeon)."]}